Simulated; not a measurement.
{"formula": "Pd2Si", "space_group": "P-62m", "property": "an error bar on a formation energy", "method": {"name": "BEEF-vdW's ensemble, starting from the crystal as relaxed in r²SCAN", "program": "VASP 6.6.1", "settings": {"compare": "elements"}, "run_in": "BEEF-vdW", "as_run": ["Energies in BEEF-vdW, by VASP. Each spread is one standard deviation over its ensemble of functionals, with the structures and densities held.", "The crystal was relaxed again in BEEF-vdW, without spin, as its ground state had no moments, and its volume grew by 3.8%."], "by_quantity": ["formation energy: BEEF-vdW, with its ensemble's spread"], "in_general": "The crystal, its elements and competing phases are relaxed in BEEF-vdW, a trained functional with an ensemble of variants (Wellendorff et al., 2012). Of our 124 nonmagnetic compounds, 65% had a measured enthalpy within one spread. BEEF-vdW's formation enthalpies were 0.18 eV per atom too shallow for insulators, 0.12 for carbides, nitrides and borides, and about right for intermetallics. The spread misses errors that all variants share, as in NiO. VASP gives the energies, their parts, forces and stresses, and ASE makes the ensemble's members from the parts. Our own scripts step the structures to their minima, take differences between phases, and work out the members' spread and shares."}, "notes": ["Energies in BEEF-vdW, by VASP. Each spread is one standard deviation over its ensemble of functionals, with the structures and densities held.", "It wasn't set against any competing phase."], "structure": {"cell": {"a": 6.464, "c": 3.509}, "sites": [["Pd", "3f", 0.3937, 0, 0], ["Pd", "3g", 0.7354, 0, 0.5], ["Si", "1a", 0, 0, 0], ["Si", "2d", "1/3", "2/3", 0.5]], "relaxed_in": "r²SCAN", "starting_structure": "a measured one from the Crystallography Open Database"}, "values": {"formation_energy_in_BEEF-vdW_in_eV_per_atom": -0.631, "spread_of_the_formation_energy_over_BEEF-vdW's_ensemble_in_eV_per_atom": 0.142}, "notes_on_the_results": {"notes": ["The crystal was relaxed again in BEEF-vdW, without spin, as its ground state had no moments, and its volume grew by 3.8%.", "Formation energy: −0.631 eV per atom, with a spread of 0.142, from fcc Pd (space group Fm-3m, ferromagnetic in BEEF-vdW, unlike the real metal) and Si (space group Fd-3m)."], "on_the_method": {"uncertainty_of_the_calculation": {"formation energy": "0.14 eV per atom"}}}, "run_times": {"this_calculation": ["VASP, BEEF-vdW single point, 2 runs (9 atoms): 59 s (54 k-points, light settings) and 90 s (396 k-points) on 16 vCPUs (AMD EPYC).", "The learned potential PET-OMat, finite-difference Hessian to precondition DFT's relaxation, 2 runs (9 atoms): 8 to 11 s each on 4 vCPUs (AMD EPYC).", "VASP, BEEF-vdW relaxation, 2 runs (9 atoms, 4 steps): 2.7 min (225 k-points) and 3.6 min (396 k-points) on 16 vCPUs (Intel Xeon).", "VASP, BEEF-vdW single point with its error ensemble, 3 runs: from 25 s (2 atoms, 8×8×8 k-mesh) to 58 s (9 atoms, 396 k-points) on 16 vCPUs, summing to 2.2 min.", "Together these used 3.0 vCPU-hours."]}}